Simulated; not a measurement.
{"formula": "Sr2PdAl3", "space_group": "R-3m", "property": "orbital make-up of the electronic states", "method": {"name": "r²SCAN, with Löwdin's projections of the states", "program": "our DFT code", "known_error": "In our tests on 61 crystals, our DFT code and VASP agreed within 0.05 eV on a centre and 1 point on a share nine times in ten, but another choice of orbitals often changes a share by 10 to 60% of itself, and typically moves a centre by 0.1 eV, or by 0.3 for an early metal's d and 0.7 for a metal's p."}, "notes": ["Our DFT code projects the states on free atoms' orbitals, made orthogonal by Löwdin's method, and our own script averages over energy, so counts and shares are approximate.", "A shell's centre is the mean energy of the middle 80% of its filled states, over all its element's atoms, and its marks are the means around their 10% and 90% points. Its count includes its share of the bonds, so a formally empty shell has one too.", "Energies are from the Fermi level, and states are counted down to −12 eV, or −17 for Al 3p. A shell may have gaps between its marks, so its centre is a mean and needn't be a level. Weight in a distant band can pull a mark far out, and the centre too.", "Densities of states are of both spins, and are converged to about 5%, except beside narrow peaks and in dips. Those at the Fermi level are averaged over about 0.1 eV, so beside a steep edge they take in its tail.", "The rest of the states lies in shells that aren't named, such as most elements' outer s, or in no orbital, as between the atoms. Most metals' empty p shells aren't projected on, so their neighbours' counts and shares take in part of that weight.", "The empty d shell of Sr is projected on for the shares, and not for the counts.", "The d shell of Sr is wide enough to take in part of the neighbours' states, so its weight at the Fermi level can be too high."], "structure": {"cell": {"a": 5.708, "c": 14.237}, "sites": [["Sr", "6c", 0, 0, 0.3744], ["Pd", "3a", 0, 0, 0], ["Al", "9d", 0.5, 0, 0.5]], "relaxed_in": "r²SCAN", "starting_structure": "a calculated one from the Alexandria database"}, "values": {"filled_shells": {"Pd 4d": {"electrons_per_atom": 9.4, "centre_eV": -3.02, "lower_mark_eV": -3.9, "upper_mark_eV": -2.0}, "Al 3p": {"electrons_per_atom": 2.6, "centre_eV": -2.38, "lower_mark_eV": -5.9, "upper_mark_eV": -0.5}}, "states_at_the_fermi_level_per_eV_per_atom": 0.54, "mean_states_per_eV_per_atom_in_ranges_from_the_fermi_level": {"−1.5 to 0 eV": 0.5, "−0.3 to 0 eV": 0.46, "0 to 0.3 eV": 0.49, "0 to 1.5 eV": 0.48}, "shares_at_the_fermi_level_percent": {"Al 3p": 45, "Sr 4d": 34, "Pd 4d": 6, "the rest": 15}, "states_at_the_fermi_level_per_eV_per_atom_of_its_element": {"Sr 4d": 0.54, "Pd 4d": 0.21, "Al 3p": 0.48}}, "ground_state": {"method": "r²SCAN", "program": "our DFT code", "energy_above_hull_meV_per_atom": 98, "magnetic_order": "none"}, "notes_on_the_results": {"notes": ["Within 1.5 eV of the Fermi level the density of states, per eV and atom and averaged over about 0.1 eV, is highest (0.77) at the lower end of that range. Within 1.5 eV of the Fermi level it is lowest (0.41) at −0.35 eV.", "The remaining notes are on the crystal's structure and ground state.", "Another structure of this formula, one from Alexandria in space group P6_3/mmc, lies 37 meV per atom below the crystal."]}, "run_times": {"this_property": ["Our DFT code, r²SCAN single point with density of states, 2 runs (6 atoms, 8×8×8 k-mesh, 14×14×14 k-mesh for the density of states): 15 to 16 s each on 16 vCPUs.", "Of these, the runs added for the analysis of the shells (methods run: r²SCAN) used 4.3 vCPU-minutes.", "Of these, the runs added for the analysis of the Fermi level (methods run: r²SCAN) used 4.0 vCPU-minutes.", "A calculation may also rest on runs that weren't added for it."]}}